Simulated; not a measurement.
{"material": "amorphous Ga₀.₈Al₀.₂O₁.₅ on monolayer MoTe₂", "family": "amorphous insulators on monolayer channels", "design": {"channel": "MoTe2", "host": "Ga", "guest": "Al", "share": 0.2, "nitrogen": 0}, "what": "one cell of amorphous Ga₀.₈Al₀.₂O₁.₅", "formula": "Al10Ga40O75", "method": "Quenched from the melt with the learned potential PET-MAD, which also gave the vibrations, and relaxed with its cell in r²SCAN (our DFT code). The gap with vibrations is from one snapshot, so its difference from the gap at rest is noisy. A gap is at Γ. It passes over one filled level for every 20 anions, and up to as many empty ones that are spread over fewer than ten atoms. The optical permittivity is from r²SCAN in VASP.", "check_against_measurements": {"summary": "This method failed its check, against 20 barriers for holes by photoemission on MoS₂ and WS₂ of one or more layers. A change of insulator was 1.31 eV off (root mean square), where 0.5 was allowed and predicting no change gives 1.28. The values were 1.0 eV off, and the worst, one each of TiO₂ and ZnO, 2.5 eV. Three changes of channel on silica were 0.95 eV off, against 0.57. Six conduction edges by internal photoemission were from 0.4 eV too low to 1.4 eV too high. These figures are from before hydrogen was tethered to the anions in the melt. The channel's gap, which the barrier for electrons subtracts, is unchecked, as are the density, the permittivity and the bonds.", "properties": {}}, "caveats": ["By our own rule, a cell is partly crystallised if its cations' strongest Bragg peak is over half a perfect crystal's. Glassy ones have 0.15 to 0.4 of it, and some lie between.", "The hybrid's gaps of these glasses can miss those of real films by about 2 eV either way. Silica's is 9.9 eV against a measured 8.9 (Afanas'ev and Stesmans, 2000)."], "quench_ps": 14.7, "partly_crystallised": false, "density_g_cm3": 4.635, "optical_permittivity_zz": 3.275, "gap_ev": {"r2scan": 2.667, "hse06": 3.819, "dielectric_dependent_pbe0": 5.117, "dielectric_dependent_pbe0_with_vibrations": 4.735}, "cations": {"Al": {"anions_around": 4.4, "median_bond_angstrom": 1.796}, "Ga": {"anions_around": 4.4, "median_bond_angstrom": 1.888}}, "largest_force_left_ev_angstrom": 0.052, "structure_from_learned_potential": {"lattice_angstrom": [[11.545, 0.0, 0.0], [0.0, 11.545, 0.0], [0.0, 0.0, 11.545]], "sites_fractional": [["Al", 0.5598, 0.7628, 0.0738], ["O", 0.1608, 0.1149, 0.1048], ["O", 0.6785, 0.7273, 0.1841], ["O", 0.0959, 0.7879, 0.9069], ["Ga", 0.3508, 0.7405, 0.6683], ["O", 0.3749, 0.1043, 0.0137], ["O", 0.107, 0.503, 0.1029], ["Al", 0.3293, 0.7869, 0.2292], ["O", 0.799, 0.0945, 0.8671], ["Ga", 0.6312, 0.3745, 0.0867], ["Ga", 0.275, 0.2464, 0.5853], ["O", 0.0617, 0.2662, 0.4833], ["O", 0.5829, 0.5227, 0.1313], ["Al", 0.4221, 0.2731, 0.3301], ["O", 0.7445, 0.5748, 0.7399], ["Ga", 0.8276, 0.9736, 0.396], ["O", 0.8731, 0.7787, 0.7707], ["O", 0.0724, 0.0463, 0.8975], ["O", 0.6513, 0.3502, 0.7458], ["O", 0.8977, 0.6328, 0.5365], ["O", 0.9263, 0.5962, 0.949], ["Ga", 0.0138, 0.5317, 0.4782], ["O", 0.2063, 0.7468, 0.1512], ["Ga", 0.2443, 0.3371, 0.8412], ["O", 0.7284, 0.5185, 0.4023], ["Ga", 0.9998, 0.7965, 0.3019], ["O", 0.7017, 0.068, 0.4285], ["O", 0.916, 0.1188, 0.0746], ["Ga", 0.7306, 0.5918, 0.085], ["O", 0.9601, 0.7114, 0.1627], ["Al", 0.4014, 0.2447, 0.054], ["Ga", 0.667, 0.8754, 0.2344], ["O", 0.4461, 0.7091, 0.1697], ["Al", 0.5824, 0.4686, 0.4457], ["Ga", 0.498, 0.751, 0.4392], ["O", 0.5365, 0.4993, 0.5987], ["Ga", 0.6985, 0.2592, 0.6183], ["Ga", 0.1501, 0.5225, 0.6853], ["O", 0.6346, 0.3151, 0.4833], ["O", 0.5669, 0.8782, 0.3625], ["Ga", 0.9031, 0.9681, 0.1147], ["Ga", 0.7736, 0.6712, 0.4466], ["Ga", 0.6798, 0.2198, 0.3495], ["O", 0.4334, 0.0415, 0.5254], ["O", 0.2907, 0.6054, 0.7117], ["Ga", 0.2349, 0.6056, 0.0955], ["O", 0.4996, 0.0182, 0.7989], ["Ga", 0.1793, 0.0002, 0.2153], ["O", 0.848, 0.8096, 0.3827], ["Ga", 0.542, 0.0275, 0.4183], ["O", 0.5007, 0.6874, 0.7725], ["O", 0.5677, 0.9197, 0.1175], ["O", 0.0525, 0.6615, 0.7119], ["O", 0.6451, 0.1171, 0.6619], ["Ga", 0.8952, 0.6295, 0.6986], ["O", 0.7927, 0.9737, 0.2341], ["Ga", 0.1576, 0.2294, 0.367], ["O", 0.3499, 0.2685, 0.1983], ["Al", 0.9257, 0.207, 0.4746], ["O", 0.6531, 0.7193, 0.5394], ["O", 0.4278, 0.2466, 0.6526], ["O", 0.3189, 0.5087, 0.1902], ["Ga", 0.2318, 0.3768, 0.1508], ["O", 0.4107, 0.426, 0.8303], ["Al", 0.4929, 0.8611, 0.8239], ["O", 0.8736, 0.8583, 0.0004], ["Ga", 0.9834, 0.7329, 0.0078], ["Ga", 0.9422, 0.1508, 0.9035], ["O", 0.52, 0.6067, 0.3848], ["O", 0.7183, 0.4551, 0.9752], ["O", 0.8883, 0.4017, 0.8119], ["O", 0.23, 0.3664, 0.6767], ["O", 0.5398, 0.2748, 0.0194], ["O", 0.8412, 0.2547, 0.3594], ["O", 0.1344, 0.4601, 0.8455], ["O", 0.0077, 0.2056, 0.7563], ["O", 0.1049, 0.8483, 0.4349], ["O", 0.2816, 0.3328, 0.0024], ["O", 0.0666, 0.6528, 0.339], ["O", 0.6534, 0.8793, 0.8156], ["O", 0.9647, 0.4614, 0.345], ["Ga", 0.6712, 0.0416, 0.8031], ["Ga", 0.2571, 0.7999, 0.9245], ["O", 0.4585, 0.826, 0.9685], ["Ga", 0.496, 0.3811, 0.7046], ["Ga", 0.1877, 0.7063, 0.4338], ["Ga", 0.9943, 0.5587, 0.2131], ["O", 0.2402, 0.1726, 0.8349], ["O", 0.1622, 0.0699, 0.3592], ["O", 0.031, 0.9284, 0.2096], ["Ga", 0.4816, 0.0945, 0.6612], ["Ga", 0.3871, 0.5797, 0.8391], ["O", 0.1957, 0.1055, 0.5994], ["O", 0.1661, 0.5752, 0.521], ["O", 0.4397, 0.8092, 0.5704], ["O", 0.8419, 0.511, 0.1711], ["O", 0.5267, 0.16, 0.3242], ["O", 0.0072, 0.4557, 0.6248], ["O", 0.0015, 0.2991, 0.9862], ["O", 0.8537, 0.2663, 0.5974], ["O", 0.3285, 0.7435, 0.3743], ["Al", 0.7443, 0.4441, 0.8288], ["Ga", 0.1057, 0.9958, 0.5051], ["O", 0.0764, 0.9409, 0.672], ["O", 0.301, 0.6445, 0.9544], ["Ga", 0.0333, 0.8161, 0.7593], ["O", 0.2593, 0.9338, 0.9997], ["Ga", 0.4147, 0.9618, 0.068], ["O", 0.331, 0.9397, 0.2144], ["Ga", 0.0356, 0.2154, 0.1165], ["Ga", 0.7675, 0.7996, 0.8905], ["Ga", 0.8125, 0.4147, 0.3024], ["Al", 0.9549, 0.3312, 0.6932], ["O", 0.6716, 0.6997, 0.9724], ["O", 0.9456, 0.0508, 0.4711], ["O", 0.3325, 0.844, 0.7854], ["O", 0.4894, 0.4073, 0.3375], ["O", 0.3021, 0.2696, 0.4278], ["Al", 0.2191, 0.0785, 0.9631], ["O", 0.6969, 0.3246, 0.2241], ["Ga", 0.9999, 0.454, 0.9342], ["O", 0.1098, 0.3023, 0.2306], ["Ga", 0.6111, 0.6311, 0.6645], ["Ga", 0.1208, 0.0898, 0.7446], ["Ga", 0.4706, 0.5519, 0.2407]]}, "structure_after_r2scan": {"lattice_angstrom": [[11.478, 0.016, 0.218], [0.016, 11.393, -0.008], [0.218, -0.008, 11.672]], "sites_fractional": [["Al", 0.5637, 0.7621, 0.0728], ["O", 0.1594, 0.1201, 0.0999], ["O", 0.684, 0.7268, 0.1775], ["O", 0.0929, 0.783, 0.9069], ["Ga", 0.3447, 0.7474, 0.6738], ["O", 0.3751, 0.1024, 0.0037], ["O", 0.1174, 0.51, 0.1102], ["Al", 0.3418, 0.7979, 0.243], ["O", 0.7932, 0.0982, 0.8716], ["Ga", 0.6347, 0.368, 0.088], ["Ga", 0.277, 0.246, 0.5793], ["O", 0.0609, 0.265, 0.4765], ["O", 0.5883, 0.5193, 0.1324], ["Al", 0.4219, 0.273, 0.3233], ["O", 0.738, 0.5766, 0.7402], ["Ga", 0.8264, 0.9706, 0.396], ["O", 0.8724, 0.782, 0.7716], ["O", 0.0719, 0.0434, 0.8964], ["O", 0.6455, 0.3517, 0.7426], ["O", 0.8964, 0.6276, 0.5373], ["O", 0.9147, 0.5944, 0.957], ["Ga", 0.0183, 0.5281, 0.4768], ["O", 0.2113, 0.7553, 0.1836], ["Ga", 0.2433, 0.3371, 0.8398], ["O", 0.7281, 0.5173, 0.4008], ["Ga", 0.008, 0.7966, 0.3002], ["O", 0.6981, 0.0652, 0.4309], ["O", 0.9146, 0.1202, 0.0745], ["Ga", 0.738, 0.5871, 0.0794], ["O", 0.9705, 0.7103, 0.1645], ["Al", 0.4003, 0.2437, 0.0492], ["Ga", 0.6669, 0.8747, 0.2313], ["O", 0.4496, 0.7111, 0.1731], ["Al", 0.5806, 0.4683, 0.4448], ["Ga", 0.5001, 0.7516, 0.446], ["O", 0.5333, 0.5024, 0.5971], ["Ga", 0.6958, 0.2604, 0.6145], ["Ga", 0.15, 0.5199, 0.6821], ["O", 0.6336, 0.3144, 0.4819], ["O", 0.5628, 0.8771, 0.3591], ["Ga", 0.9034, 0.9684, 0.1168], ["Ga", 0.7775, 0.6683, 0.4455], ["Ga", 0.6798, 0.2162, 0.3485], ["O", 0.4301, 0.0393, 0.5296], ["O", 0.283, 0.6124, 0.7209], ["Ga", 0.2412, 0.6182, 0.114], ["O", 0.4973, 0.0177, 0.7985], ["Ga", 0.1818, 0.9986, 0.2038], ["O", 0.8519, 0.8066, 0.3814], ["Ga", 0.5377, 0.0268, 0.4179], ["O", 0.4974, 0.6886, 0.7776], ["O", 0.5737, 0.9209, 0.1142], ["O", 0.0466, 0.6554, 0.7136], ["O", 0.6467, 0.1156, 0.6622], ["Ga", 0.8889, 0.6331, 0.6954], ["O", 0.7921, 0.9744, 0.2373], ["Ga", 0.1591, 0.229, 0.3589], ["O", 0.3505, 0.2692, 0.1942], ["Al", 0.9248, 0.206, 0.47], ["O", 0.6555, 0.7203, 0.5391], ["O", 0.4286, 0.246, 0.6471], ["O", 0.3244, 0.5102, 0.1947], ["Ga", 0.2322, 0.3824, 0.1474], ["O", 0.4054, 0.4282, 0.8294], ["Al", 0.4935, 0.8594, 0.8263], ["O", 0.8705, 0.8575, 0.0043], ["Ga", 0.9786, 0.7302, 0.0101], ["Ga", 0.939, 0.1492, 0.9053], ["O", 0.5202, 0.6074, 0.3861], ["O", 0.7231, 0.4475, 0.9737], ["O", 0.8844, 0.4037, 0.804], ["O", 0.2361, 0.368, 0.6743], ["O", 0.5427, 0.2704, 0.0197], ["O", 0.8419, 0.2503, 0.3567], ["O", 0.1299, 0.4586, 0.843], ["O", 0.0051, 0.2025, 0.7563], ["O", 0.1051, 0.8495, 0.4317], ["O", 0.2802, 0.3314, 0.9999], ["O", 0.0677, 0.6487, 0.3441], ["O", 0.6541, 0.8803, 0.8183], ["O", 0.9628, 0.4597, 0.3466], ["Ga", 0.6697, 0.0442, 0.8035], ["Ga", 0.2515, 0.8036, 0.9285], ["O", 0.4594, 0.8285, 0.9715], ["Ga", 0.4901, 0.383, 0.7011], ["Ga", 0.1892, 0.7074, 0.432], ["Ga", 0.9971, 0.5554, 0.216], ["O", 0.2398, 0.1708, 0.8308], ["O", 0.1642, 0.0681, 0.3504], ["O", 0.0305, 0.9316, 0.2078], ["Ga", 0.4823, 0.092, 0.6616], ["Ga", 0.3788, 0.5835, 0.844], ["O", 0.1923, 0.1067, 0.5943], ["O", 0.1708, 0.5764, 0.5208], ["O", 0.4493, 0.808, 0.5828], ["O", 0.8466, 0.5071, 0.1703], ["O", 0.5261, 0.1578, 0.3229], ["O", 0.0137, 0.4481, 0.6191], ["O", 0.9958, 0.3017, 0.9843], ["O", 0.8529, 0.2642, 0.595], ["O", 0.3357, 0.7556, 0.387], ["Al", 0.7378, 0.4429, 0.826], ["Ga", 0.1066, 0.9987, 0.4985], ["O", 0.082, 0.9355, 0.6719], ["O", 0.2975, 0.65, 0.9652], ["Ga", 0.0345, 0.8125, 0.7611], ["O", 0.2494, 0.9326, 0.014], ["Ga", 0.4196, 0.9639, 0.0665], ["O", 0.3402, 0.9501, 0.2144], ["Ga", 0.0329, 0.2205, 0.1137], ["Ga", 0.7667, 0.802, 0.8934], ["Ga", 0.813, 0.4117, 0.3004], ["Al", 0.9539, 0.3264, 0.6882], ["O", 0.6714, 0.6954, 0.9699], ["O", 0.944, 0.0483, 0.4691], ["O", 0.3302, 0.8498, 0.7931], ["O", 0.492, 0.406, 0.3369], ["O", 0.301, 0.2699, 0.4227], ["Al", 0.2177, 0.0778, 0.96], ["O", 0.6999, 0.319, 0.2223], ["Ga", 0.9884, 0.4526, 0.9239], ["O", 0.1078, 0.3042, 0.2271], ["Ga", 0.6073, 0.6338, 0.6641], ["Ga", 0.1209, 0.0861, 0.7424], ["Ga", 0.4753, 0.5517, 0.2433]]}, "run_times": ["r²SCAN and HSE06 on the channel in our DFT code, 2 runs (3 to 12 atoms): 17 to 235 s each on 16 vCPUs (AMD EPYC, Intel Xeon).", "melt, quench and vibrations of the glass with PET-MAD, 6 runs (125 atoms): 2,249 to 2,821 s each on 4 vCPUs (AMD EPYC).", "r²SCAN relaxation of the glass in our DFT code, 6 runs (125 atoms): 115 to 425 s each on 16 vCPUs (AMD EPYC, Intel Xeon).", "levels of the glass in our DFT code, once with HSE06 and twice with dielectric-dependent PBE0, 6 runs (125 atoms): 427 to 849 s each on 16 vCPUs (AMD EPYC, Intel Xeon).", "melt and quench of the film with PET-MAD, 16 runs (187 atoms): 1,332 to 4,235 s each on 4 vCPUs (AMD EPYC, Intel Xeon).", "relaxation of the sheet on the film with PET-MAD and D3, 16 runs (223 atoms): 534 to 2,017 s each on 4 vCPUs (AMD EPYC).", "r²SCAN+rVV10 relaxation of the stack in our DFT code, 16 runs (223 atoms): 117 to 391 s each on 16 vCPUs (AMD EPYC, Intel Xeon)."]}